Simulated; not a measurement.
{"formula": "K4HoAc3S8", "space_group": "R-3m", "property": "band gap", "method": {"name": "HSE06, without phonons or spin–orbit coupling, but for the values that name the coupling", "program": "our DFT code", "known_error": "In our tests on six semiconductors with 4f electrons in the core, HSE06's gap was narrower than the measured one, mostly an edge of absorption, by 0.35 eV on average and by up to 0.6."}, "notes": ["Whether the gap is direct is left open, since the calculated cell is nearly 4 copies of a smaller one, whose bands it folds together.", "Real 4f levels can lie within the gap, and absorb light below it.", "The remaining notes are on the crystal's structure and ground state.", "Ho is calculated as trivalent, with its 4f electrons held in the core, so their moment and levels are left out. Its PAW file is pslibrary's, regenerated with an added f projector that was set by agreement with VASP.", "The ground state's values with spin–orbit coupling are our DFT code's without it, plus the changes that VASP finds in r²SCAN, since our DFT code can't add it with our PAW files that hold 4f electrons in the core."], "values": {"band_gap_eV": 3.47, "gap_type": null, "least_direct_gap_eV": null, "band_gap_with_spin_orbit_eV": 3.39}, "structure": {"cell": {"a": 8.617, "c": 21.883}, "sites": [["K", "3a", 0, 0, 0], ["K", "9e", 0.5, 0, 0], ["Ho", "3b", 0, 0, 0.5], ["Ac", "9d", 0.5, 0, 0.5], ["S", "6c", 0, 0, 0.2407], ["S", "18h", 0.157, 0.843, 0.5704]], "relaxed_in": "r²SCAN+rVV10", "starting_structure": "a calculated one from the Alexandria database"}, "ground_state": {"method": "r²SCAN+rVV10", "program": "our DFT code", "energy_above_hull_meV_per_atom": 23, "band_gap_eV": 2.89, "band_gap_with_spin_orbit_eV": 2.81, "magnetic_order_without_4f_moments": "none"}, "notes_on_the_results": {"notes": ["The gap with spin–orbit coupling is HSE06's, less the 0.08 eV that the coupling takes from the gap in VASP's r²SCAN on this structure. That is only an estimate. The coupling can't be added in our DFT code, since our PAW files with 4f electrons in the core are only scalar-relativistic."]}, "run_times": {"this_property": ["Our DFT code, HSE06 single point with band energies (16 atoms, 3×3×3 k-mesh, bands at 4 k-points): 4.2 min on 32 vCPUs (Intel Xeon)."]}}